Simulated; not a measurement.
{"formula": "BaRhTeO6", "space_group": "P312", "property": "piezoelectric response", "method": {"name": "r²SCAN, from the Berry phases and stresses of strained cells, the Born charges and the vibrations at Γ, at 0 K, with those charges from Berry phases, and with the electronic permittivity in HSE06, in its magnetic order and averaged over that order's domains", "program": "dft", "known_error": "In our tests of r²SCAN on three crystals like wurtzite, d₃₃ was 2 to 20% from the measured one, and a soft crystal's coefficients, or those whose electrons' and atoms' parts largely cancel, can be much further off; none of those tests was on a magnet."}, "notes": ["Perturbation theory here doesn't take r²SCAN with spin, so the electronic permittivity, on which k² and g rest in part, is HSE06's. In our tests HSE06's electronic permittivity was 5% below the measured one in MnO, and 7 to 25% below PBEsol+U's in four oxides.", "The coefficients are the independent ones of one structural domain, in Voigt's notation, with x along a and y in the plane of a and b. e is for a held strain, and d for a free crystal. Both change sign in the inverted crystal.", "The values leave out spin–orbit coupling.", "The remaining notes are on the crystal's structure and ground state.", "The magnetic orders were compared without spin–orbit coupling, which is strong on Rh, and can change which is lowest.", "r²SCAN can choose the wrong magnetic order, or give one to a crystal that really has none."], "caution": "The crystal's structure or ground state is in some doubt; see the notes after the results.", "values": {"largest_longitudinal_e_C_per_m2": 0.21, "largest_longitudinal_d_pC_per_N": 2.8, "largest_shear_d_pC_per_N": 6.2, "size_of_hydrostatic_d_pC_per_N": 0.0, "largest_longitudinal_g_mV_m_per_N": 26.5, "largest_thickness_coupling_k2_percent": 0.2, "largest_shear_thickness_coupling_k2_percent": 1.0, "largest_clamped_film_e31f_C_per_m2": 0.33, "largest_harvesting_figure_GPa": 1.0, "e_C_per_m2": {"e14": -0.03, "e22": -0.21}, "d_pC_per_N": {"d14": -3.6, "d22": -2.8}, "elastic_constants_GPa": {"C11": 199, "C12": 106, "C13": 55.9, "C33": 115, "C44": 34.0, "C15": -15.9}}, "structure": {"cell": {"a": 5.238, "c": 5.807}, "sites": [["Ba", "1a", 0, 0, 0], ["Rh", "1d", "1/3", "2/3", 0.5], ["Te", "1f", "2/3", "1/3", 0.5], ["O", "6l", 0.3844, 0.0073, 0.6891]], "relaxed_in": "r²SCAN", "starting_structure": "a calculated one from the Alexandria database"}, "ground_state": {"method": "r²SCAN", "program": "dft", "energy_above_hull_meV_per_atom": 7, "magnetic_order": "antiferromagnetic", "kind_of_order_is_decided_in_this_method": false}, "notes_on_the_results": {"notes": ["The longitudinal e is largest in size along the lattice's [1 −1 0], at −0.21 C/m². Of that, +0.08 comes from the electrons with the atoms held, and −0.29 from the atoms' shifts, to which the vibration at 459 cm⁻¹ (86% O and 11% Rh, by kinetic energy) gives −0.32.", "A plate's most nearly longitudinal thickness vibration has a coupling k² of up to 0.2%, with the plate's normal along the lattice's [1 −1 0]. Along it, the static permittivity with the cell held is 11.9, and the stiffness against stretching is 199 GPa. A shear thickness vibration's k² is up to 1.0%, with the normal along (x, y, z) = (−0.93, 0.00, 0.36). Its motion is along (x, y, z) = (0.00, 1.00, 0.00), with an e of 0.19 C/m² in size and a stiffness at zero field of 34.3 GPa. The static permittivity along that normal is 11.3.", "In a film that its substrate holds in the plane, the transverse coefficient e₃₁,f, which is the charge on its faces for a stretch in the plane, is up to 0.33 C/m² in size, with the film's normal along the lattice's [1 −1 0]. With that normal, e₃₁,f is +0.33 C/m² for a stretch along (x, y, z) = (0.49, 0.85, −0.19), against +0.05 for one across that. Of the +0.33, −0.20 comes from the electrons with the atoms held, and +0.53 from the atoms' shifts, to which the vibration at 459 cm⁻¹ (86% O and 11% Rh, by kinetic energy) gives +0.63. The harvesting figure e₃₁,f²/ε is up to 1.0 GPa, with the normal along the lattice's [1 −1 0], where the film's relative permittivity is 11.9.", "In size, the largest longitudinal d is 2.8 pC/N, along the lattice's [1 −1 0]. The largest voltage coefficient g of a plate with electrodes on its faces, which is d over the free crystal's permittivity, both along its normal, is 26.5 mV m/N, along the lattice's [1 −1 0]. The largest shear coefficient of any cut is 6.2 pC/N in size, with the field along (x, y, z) = (−0.96, 0.00, 0.28), and the shear in a plane that contains the field. The crystal isn't polar, so an equal pressure on all sides gives no polarisation.", "For comparison, the crystal was relaxed again and calculated wholly in PBEsol, with a U of 3.5 eV on Rh. Its volume there is 1.2% smaller. Its gap on the k-mesh is then 0.95 eV. That gives a largest longitudinal e of 0.28 C/m² and d of 4.0 pC/N. That relaxation, and any run in PBEsol with phonons or Berry phases, count in this record's times, but not in its values.", "The remaining notes are on the crystal's structure and ground state.", "The magnetic order is undecided, since the lowest states are too close to rank with confidence.", "The gap depends on the order: in r²SCAN and on the same k-points, another state, with a net moment of 1.0 μB per formula unit, has a gap that is 0.19 eV narrower.", "In its magnetic order, a distortion strains the crystal by up to 0.8% and shifts atoms by up to 0.07 Å, which is averaged out in the structure that is given.", "Without a U, the gap in r²SCAN of a compound with moments on an open d shell can be several times too narrow."]}, "run_times": {"this_property": ["r²SCAN finite-difference Γ-point phonons with their ground state (36 atoms, 75 k-points, spin-polarised): 51 min on 16 vCPUs (AMD EPYC).", "r²SCAN single point with Berry-phase polarisation, 64 runs (36 atoms, spin-polarised): from 47 s to 7.8 min (both of those: 100 k-points) on 16 vCPUs, summing to 2.2 h.", "HSE06 single point (36 atoms, 18 k-points, spin-polarised): 1.8 min on 16 vCPUs (AMD EPYC).", "HSE06 DFPT permittivity and Born charges with their ground state (36 atoms, 18 k-points, further k-points of its own for the field's response, spin-polarised): 15 min on 32 vCPUs (AMD EPYC).", "PBEsol+U single point, 2 runs (36 atoms, 18 k-points, spin-polarised): 36 to 47 s each on 4 vCPUs (AMD EPYC).", "PBEsol+U single point, 2 runs (36 atoms, spin-polarised): 60 s (75 k-points) and 64 s (96 k-points) on 16 vCPUs (AMD EPYC).", "PBEsol+U search for the lowest filling of the orbitals (36 atoms, 9 k-points, spin-polarised, light settings): 3.5 min on 4 vCPUs (AMD EPYC).", "PBEsol+U relaxation (36 atoms, 45 k-points, spin-polarised, 8 steps): 58 s on 16 vCPUs (AMD EPYC).", "PBEsol+U single point with band energies, 2 runs (36 atoms, 75 k-points, spin-polarised): 77 s (bands at 35 k-points) and 2.2 min (bands at 108 k-points) on 16 vCPUs (AMD EPYC).", "PBEsol+U DFPT Γ-point phonons, permittivity and Born charges with their ground state (36 atoms, 48 k-points, further k-points of its own for the field's response, spin-polarised): 7.6 min on 16 vCPUs (AMD EPYC).", "PBEsol+U single point with Berry-phase polarisation, 9 runs (36 atoms, 180 k-points, spin-polarised): 54 s to 2.5 min each on 16 vCPUs (AMD EPYC), summing to 15 min.", "Together these used 65 vCPU-hours."]}}